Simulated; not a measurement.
{"formula": "Ti3InO", "space_group": "Pm-3m", "property": "magnetic ground state among collinear orders", "method": {"name": "r²SCAN", "program": "dft", "known_error": "On metals with no moment on V to Ni or in an f shell in our tests, it told rightly whether a magnet has a net moment or is an antiferromagnet in 4 of 7, gave moments to 7 of 18 that have no magnetic order, and made weak magnets' moments several times too large. Its competing phases and elements may have used one too. Put on one zero, their energies agreed within 0.13 meV per atom in nine of ten, but about one magnetic run in fifty ended in another state."}, "notes": ["The moments are spins alone, and a site's is that within a sphere whose radius is about 0.4 of its atom's shortest bond.", "The polarisation is averaged over about 0.1 eV.", "r²SCAN can give a metal moments that are too large, or that the real one lacks, and can choose the wrong order."], "caution": "Some of these results are doubtful; see the notes after them.", "structure": {"cell": {"a": 4.201}, "sites": [["Ti", "3c", 0, 0.5, 0.5], ["In", "1a", 0, 0, 0], ["O", "1b", 0.5, 0.5, 0.5]], "relaxed_in": "r²SCAN", "starting_structure": "a calculated one from the Open Quantum Materials Database"}, "values": {"magnetic_order": "ferromagnetic", "kind_of_order_is_decided_in_this_method": false, "net_moment_μB_per_formula_unit": 3.09, "magnetisation_T": 0.49, "site_moments_μB": {"Ti": 0.62, "In": -0.04, "O": 0.04}, "spin_polarisation_at_fermi_level_percent": 15, "list_of_orders": [{"order": "parallel spins", "energy_meV_per_magnetic_atom": 0}, {"order": "spins opposed in 1/4 of the Ti–Ti pairs at 2.97 Å and half of the bridged Ti–Ti pairs at 4.20 Å", "energy_meV_per_magnetic_atom": 10.4}, {"order": "spins opposed in 1/3 of the Ti–Ti pairs at 2.97 Å and 1/3 of the bridged Ti–Ti pairs at 4.20 Å", "energy_meV_per_magnetic_atom": 22}, {"order": "spins opposed in all of the bridged Ti–Ti pairs at 4.20 Å (0.8 μB on only 1/3 of the Ti)", "energy_meV_per_magnetic_atom": 28}]}, "ground_state": {"method": "r²SCAN", "program": "dft", "energy_above_hull_meV_per_atom": 52}, "notes_on_the_results": {"notes": ["By their coarse meshes of k-points, the list's energies can be several meV off.", "Another structure of this formula, one from OQMD in space group Cmcm, lies 26 meV per atom below the crystal.", "The magnetic order is undecided, since the lowest states are too close to rank with confidence. One of them has opposed spins and no net moment, and the values are for another. The pairs that O bridges at over 140° are Ti–O–Ti at 4.20 Å (180°).", "This is the lowest state found from seven collinear starts. The list's distances and energies, per Ti, are from rougher runs with fewer k-points, on the structure relaxed from parallel spins. With the two compared states relaxed and with the full k-points, the best other state lies 3.7 meV per Ti higher. The list leaves out further states, from +53 up."]}}